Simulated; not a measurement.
{"material": "amorphous La₀.₆Ca₀.₄O₁.₃ on Ge", "family": "amorphous insulators on silicon, germanium and other cubic channels", "design": {"channel": "Ge", "host": "La", "guest": "Ca", "share": 0.4, "nitrogen": 0}, "what": "one periodic stack of amorphous La₀.₆Ca₀.₄O₁.₃ and Ge(001), with two interfaces", "formula": "Ca20La30Ge88O81", "method": "A stack is periodic, with two abrupt interfaces on Ge(001), and has no native oxide, interlayer, hydrogen or fixed charge. The insulator has just enough extra anions to take the electrons of the faces' cut bonds. The insulator was melted and quenched between the faces by the learned potential PET-MAD, with every mass set to 25 u, under restraints that keep the channel whole, its back bonds free of anions, the anions apart and the film unpolarised. Then r²SCAN relaxed it for up to about eight steps at one k-point, with the channel's inner planes held, and lined up the two sides by the potentials at their atoms. The insulator's edges are medians over 6 cells of the glass alone, which PET-MAD quenched and r²SCAN relaxed. They are from PBE0 with 1/ε∞ of exact exchange, in one snapshot of PET-MAD's zero-point and 300 K vibrations. The channel's edges are HSE06's at r²SCAN's lattice, with the valence edge raised as spin–orbit coupling raises r²SCAN's. The code is our DFT code, but for the channel's lattice and spin–orbit shift and the glass's ε∞, which are VASP's.", "check_against_measurements": {"summary": "This method failed its check, against internal photoemission from one group on 12 channels and photoemission from seven groups on silicon. Between channels, a change in the insulator's conduction edge over the channel's valence edge was 0.68 eV off (root mean square), where 0.5 was allowed and predicting no change gives 0.70. A change of insulator was 0.69 eV off for electrons, against 0.64, and 0.87 for holes, against 0.92. Without silica, both were about twice as far off as predicting no change. Against internal photoemission, the conduction edges of insulators other than silica lay 0.5 eV too low on silicon, on average, and 0.5 eV too high on germanium. Barriers for holes were 0.7 eV too high on average, and Al₂O₃'s and HfO₂'s on silicon 0.9 to 2.3 eV too high. Nine of the alloy channels weren't compared, SiGe among them. The channel's gap, which the barrier for electrons subtracts, is unchecked, as are the density, the permittivity and the bonds.", "properties": {}}, "caveats": ["The potential feels no long-range field, and it sets where the ions near the interface end up, and so the interface's dipole. Melting eight pairs again in r²SCAN moved their mean barriers by up to 0.7 eV, and the standard errors leave that out.", "A stack has a gap if r²SCAN gives it over 0.3 eV at its one k-point. The others are averaged in, and the mean is unsound if they are the majority.", "By our own rule, a cell is partly crystallised if its cations' strongest Bragg peak is over half a perfect crystal's. Glassy ones have 0.15 to 0.4 of it, and some lie between.", "The hybrid's gaps of these glasses can miss those of real films by about 2 eV either way. Silica's is 9.9 eV against a measured 8.9 (Afanas'ev and Stesmans, 2000)."], "against_photoemission": "This very pair wasn't compared. In the check's Hf₂La₂O₇ on Ge, the insulator's conduction edge over the channel's valence edge is 0.71 eV above one group's measured value, and the barrier for holes is 0.65 eV below what follows from that group's gap of the insulator. This design may miss by another amount.", "this_stack": {"electron_barrier_ev": 2.148, "hole_barrier_ev": 2.217, "r2scan_gap_at_one_k_point_ev": 0.915}, "mean_of_all_stacks": {"electron_barrier_ev": 2.456, "hole_barrier_ev": 1.91, "percent_with_a_gap": 80.0}, "partly_crystallised": false, "strongest_bragg_peak_of_the_cations": 0.293, "mean_atom_of_the_channel_faces": {"bonds_to_insulator_anions": 2.062, "bonds_to_insulator_cations": 0.0, "bonds_along_the_face": 0.0, "share_with_under_four_bonds": 0.0}, "largest_force_left_ev_angstrom": 0.069, "quench_ps": 13.8, "structure_from_learned_potential": {"lattice_angstrom": [[11.361, 0.0, 0.0], [0.0, 11.361, 0.0], [0.0, 0.0, 34.038]], "sites_fractional": [["Ge", 0.9935, 0.978, 0.4212], ["Ge", 0.2692, 0.2742, 0.4185], ["Ge", 0.0093, 0.5146, 0.4247], ["Ge", 0.2365, 0.7156, 0.4121], ["Ge", 0.5032, 0.0078, 0.4161], ["Ge", 0.7347, 0.2138, 0.4166], ["Ge", 0.4918, 0.4825, 0.4176], ["Ge", 0.759, 0.7817, 0.4265], ["Ge", 0.1206, 0.3801, 0.3786], ["Ge", 0.3663, 0.1247, 0.3762], ["Ge", 0.1199, 0.8642, 0.3759], ["Ge", 0.3794, 0.6099, 0.3727], ["Ge", 0.6295, 0.368, 0.3777], ["Ge", 0.8827, 0.115, 0.3765], ["Ge", 0.6255, 0.8734, 0.3763], ["Ge", 0.8676, 0.6293, 0.3833], ["Ge", 0.0005, 0.25, 0.3358], ["Ge", 0.2443, 0.9958, 0.3351], ["Ge", 0.9923, 0.7435, 0.3351], ["Ge", 0.2452, 0.4953, 0.333], ["Ge", 0.4993, 0.2478, 0.3349], ["Ge", 0.7511, 0.9977, 0.3339], ["Ge", 0.5001, 0.7486, 0.3345], ["Ge", 0.7507, 0.5012, 0.3373], ["Ge", 0.125, 0.125, 0.292], ["Ge", 0.375, 0.375, 0.292], ["Ge", 0.125, 0.625, 0.292], ["Ge", 0.375, 0.875, 0.292], ["Ge", 0.625, 0.125, 0.292], ["Ge", 0.875, 0.375, 0.292], ["Ge", 0.625, 0.625, 0.292], ["Ge", 0.875, 0.875, 0.292], ["Ge", 0.0, 0.0, 0.2503], ["Ge", 0.25, 0.25, 0.2503], ["Ge", 0.0, 0.5, 0.2503], ["Ge", 0.25, 0.75, 0.2503], ["Ge", 0.5, 0.0, 0.2503], ["Ge", 0.75, 0.25, 0.2503], ["Ge", 0.5, 0.5, 0.2503], ["Ge", 0.75, 0.75, 0.2503], ["Ge", 0.125, 0.375, 0.2086], ["Ge", 0.375, 0.125, 0.2086], ["Ge", 0.125, 0.875, 0.2086], ["Ge", 0.375, 0.625, 0.2086], ["Ge", 0.625, 0.375, 0.2086], ["Ge", 0.875, 0.125, 0.2086], ["Ge", 0.625, 0.875, 0.2086], ["Ge", 0.875, 0.625, 0.2086], ["Ge", 0.0, 0.25, 0.1669], ["Ge", 0.25, 0.0, 0.1669], ["Ge", 0.0, 0.75, 0.1669], ["Ge", 0.25, 0.5, 0.1669], ["Ge", 0.5, 0.25, 0.1669], ["Ge", 0.75, 0.0, 0.1669], ["Ge", 0.5, 0.75, 0.1669], ["Ge", 0.75, 0.5, 0.1669], ["Ge", 0.125, 0.125, 0.1252], ["Ge", 0.375, 0.375, 0.1252], ["Ge", 0.125, 0.625, 0.1252], ["Ge", 0.375, 0.875, 0.1252], ["Ge", 0.625, 0.125, 0.1252], ["Ge", 0.875, 0.375, 0.1252], ["Ge", 0.625, 0.625, 0.1252], ["Ge", 0.875, 0.875, 0.1252], ["Ge", 0.0044, 0.9984, 0.0829], ["Ge", 0.2505, 0.2515, 0.0831], ["Ge", 0.0008, 0.5016, 0.0812], ["Ge", 0.2506, 0.7502, 0.0819], ["Ge", 0.5031, 0.9995, 0.0816], ["Ge", 0.7505, 0.2502, 0.0802], ["Ge", 0.5018, 0.4965, 0.0833], ["Ge", 0.7542, 0.7493, 0.0837], ["Ge", 0.1307, 0.3783, 0.0395], ["Ge", 0.3779, 0.1299, 0.0408], ["Ge", 0.1165, 0.8647, 0.0393], ["Ge", 0.3821, 0.6229, 0.0415], ["Ge", 0.6255, 0.3807, 0.0381], ["Ge", 0.8863, 0.128, 0.0395], ["Ge", 0.636, 0.8742, 0.0411], ["Ge", 0.8832, 0.6369, 0.0397], ["Ge", 0.0305, 0.2365, 0.9962], ["Ge", 0.2416, 0.0089, 0.0014], ["Ge", 0.9773, 0.7611, 0.9848], ["Ge", 0.2693, 0.4916, 0.9974], ["Ge", 0.4776, 0.2718, 0.9958], ["Ge", 0.7758, 0.9865, 0.9993], ["Ge", 0.5294, 0.7275, 0.0013], ["Ge", 0.7413, 0.5282, 1.0], ["O", 0.4132, 0.0478, 0.8768], ["La", 0.2385, 0.02, 0.661], ["Ca", 0.4899, 0.7472, 0.4747], ["O", 0.1285, 0.619, 0.4377], ["Ca", 0.331, 0.6442, 0.5728], ["Ca", 0.5134, 0.894, 0.8339], ["O", 0.8333, 0.2891, 0.5576], ["O", 0.6804, 0.4746, 0.7042], ["O", 0.8608, 0.3849, 0.8767], ["Ca", 0.7959, 0.8038, 0.911], ["La", 0.6873, 0.3369, 0.9171], ["O", 0.8719, 0.7007, 0.7022], ["O", 0.9257, 0.6701, 0.9454], ["O", 0.2948, 0.7666, 0.4572], ["O", 0.0135, 0.3017, 0.8057], ["O", 0.887, 0.9872, 0.7222], ["O", 0.5812, 0.7471, 0.792], ["La", 0.1264, 0.7912, 0.4956], ["O", 0.0128, 0.2892, 0.9481], ["La", 0.4108, 0.1759, 0.7402], ["Ca", 0.9054, 0.1044, 0.6699], ["O", 0.7518, 0.0504, 0.6353], ["La", 0.7997, 0.8512, 0.657], ["Ca", 0.6954, 0.0076, 0.4827], ["O", 0.6335, 0.6277, 0.9778], ["O", 0.2087, 0.9002, 0.5388], ["O", 0.5797, 0.4686, 0.8857], ["La", 0.289, 0.1895, 0.9212], ["La", 0.7196, 0.3162, 0.7467], ["O", 0.6338, 0.8575, 0.7027], ["La", 0.0275, 0.8236, 0.7338], ["O", 0.3583, 0.4523, 0.5457], ["O", 0.7362, 0.5252, 0.7902], ["O", 0.6144, 0.1703, 0.7139], ["Ca", 0.3953, 0.4878, 0.908], ["O", 0.0385, 0.9492, 0.6542], ["La", 0.9263, 0.5229, 0.8179], ["O", 0.0531, 0.97, 0.7919], ["O", 0.5242, 0.0379, 0.7884], ["O", 0.3336, 0.8469, 0.8073], ["Ca", 0.055, 0.9017, 0.5898], ["O", 0.8642, 0.8985, 0.439], ["La", 0.0096, 0.251, 0.5902], ["La", 0.2048, 0.4406, 0.5047], ["Ca", 0.5544, 0.4626, 0.5648], ["O", 0.9116, 0.2769, 0.7065], ["O", 0.5348, 0.315, 0.7807], ["Ca", 0.6849, 0.6626, 0.7361], ["O", 0.3433, 0.3234, 0.8755], ["O", 0.3555, 0.132, 0.5358], ["O", 0.1369, 0.6237, 0.5375], ["O", 0.3876, 0.3737, 0.4379], ["O", 0.3321, 0.8136, 0.6143], ["O", 0.7444, 0.5617, 0.5462], ["O", 0.5044, 0.2099, 0.9483], ["La", 0.9129, 0.492, 0.6835], ["La", 0.9404, 0.5797, 0.5679], ["O", 0.3541, 0.6569, 0.8781], ["La", 0.533, 0.9782, 0.9302], ["O", 0.6339, 0.9848, 0.5435], ["O", 0.1431, 0.3055, 0.5457], ["O", 0.8046, 0.4502, 0.9608], ["O", 0.6925, 0.7914, 0.4735], ["Ca", 0.5655, 0.0571, 0.6612], ["Ca", 0.6969, 0.0141, 0.7491], ["O", 0.0972, 0.492, 0.7031], ["O", 0.2994, 0.9861, 0.9523], ["O", 0.9747, 0.465, 0.4721], ["Ca", 0.5253, 0.4217, 0.6632], ["La", 0.4104, 0.9441, 0.5609], ["O", 0.1003, 0.8197, 0.9575], ["La", 0.8736, 0.1828, 0.8492], ["O", 0.6822, 0.1899, 0.871], ["Ca", 0.4573, 0.2158, 0.4875], ["O", 0.9619, 0.4651, 0.6199], ["La", 0.5054, 0.2025, 0.8359], ["O", 0.6474, 0.789, 0.6181], ["Ca", 0.2512, 0.5911, 0.7215], ["Ca", 0.4635, 0.482, 0.7568], ["O", 0.0987, 0.5151, 0.8594], ["Ca", 0.1601, 0.1043, 0.5145], ["La", 0.6888, 0.7746, 0.5535], ["O", 0.2322, 0.2372, 0.4667], ["O", 0.4586, 0.7964, 0.9616], ["La", 0.7748, 0.3791, 0.5042], ["O", 0.1454, 0.8532, 0.8733], ["O", 0.4553, 0.6454, 0.7168], ["O", 0.0346, 0.0757, 0.5658], ["O", 0.1893, 0.2182, 0.6326], ["O", 0.4831, 0.7447, 0.5406], ["O", 0.708, 0.0425, 0.9575], ["O", 0.4877, 0.9617, 0.465], ["La", 0.6407, 0.627, 0.8436], ["O", 0.6138, 0.8399, 0.888], ["O", 0.5977, 0.3005, 0.5224], ["La", 0.4271, 0.8391, 0.7451], ["O", 0.8349, 0.6788, 0.8573], ["O", 0.3658, 0.3768, 0.9749], ["O", 0.9001, 0.7684, 0.5849], ["O", 0.5467, 0.5619, 0.4564], ["O", 0.8057, 0.1576, 0.787], ["O", 0.7937, 0.2082, 0.464], ["La", 0.0438, 0.991, 0.9211], ["La", 0.2054, 0.3564, 0.8238], ["O", 0.4657, 0.5652, 0.6196], ["O", 0.4071, 0.069, 0.6172], ["La", 0.0065, 0.1475, 0.7558], ["O", 0.3765, 0.3706, 0.7074], ["O", 0.0283, 0.695, 0.7923], ["O", 0.5429, 0.3045, 0.6094], ["O", 0.8956, 0.9671, 0.8801], ["O", 0.1396, 0.1289, 0.8808], ["O", 0.4049, 0.9998, 0.7017], ["O", 0.3019, 0.1872, 0.8014], ["O", 0.2265, 0.5564, 0.9521], ["La", 0.4817, 0.738, 0.6516], ["Ca", 0.1877, 0.3227, 0.6882], ["O", 0.2874, 0.5194, 0.7863], ["La", 0.2247, 0.6781, 0.826], ["La", 0.2734, 0.7659, 0.9277], ["La", 0.9879, 0.4836, 0.9214], ["O", 0.1853, 0.1444, 0.7172], ["O", 0.0721, 0.9869, 0.4652], ["La", 0.2269, 0.009, 0.8292], ["La", 0.3481, 0.2563, 0.5884], ["Ca", 0.9655, 0.8359, 0.8355], ["O", 0.8789, 0.8878, 0.9733], ["Ca", 0.6742, 0.1729, 0.5763], ["O", 0.138, 0.1216, 0.9809], ["O", 0.6036, 0.128, 0.4316], ["O", 0.2242, 0.7871, 0.724]]}, "structure_after_r2scan": {"lattice_angstrom": [[11.361, 0.0, 0.0], [0.0, 11.361, 0.0], [0.0, 0.0, 34.038]], "sites_fractional": [["Ge", 0.9904, 0.9792, 0.4193], ["Ge", 0.2667, 0.2763, 0.417], ["Ge", 0.0061, 0.5178, 0.4225], ["Ge", 0.2349, 0.716, 0.4116], ["Ge", 0.5032, 0.0112, 0.4137], ["Ge", 0.7342, 0.2152, 0.4153], ["Ge", 0.489, 0.4835, 0.417], ["Ge", 0.7557, 0.7864, 0.424], ["Ge", 0.1179, 0.3817, 0.3779], ["Ge", 0.365, 0.1275, 0.3753], ["Ge", 0.12, 0.8654, 0.3756], ["Ge", 0.3778, 0.6116, 0.3723], ["Ge", 0.6286, 0.3706, 0.3775], ["Ge", 0.8813, 0.1176, 0.3753], ["Ge", 0.6229, 0.8755, 0.3745], ["Ge", 0.8662, 0.632, 0.3823], ["Ge", 0.0006, 0.2506, 0.3346], ["Ge", 0.2445, 0.9963, 0.3343], ["Ge", 0.9932, 0.745, 0.3344], ["Ge", 0.2445, 0.4953, 0.3325], ["Ge", 0.4999, 0.2487, 0.3344], ["Ge", 0.7515, 0.998, 0.333], ["Ge", 0.4988, 0.7482, 0.3334], ["Ge", 0.75, 0.5017, 0.3363], ["Ge", 0.125, 0.125, 0.292], ["Ge", 0.375, 0.375, 0.292], ["Ge", 0.125, 0.625, 0.292], ["Ge", 0.375, 0.875, 0.292], ["Ge", 0.625, 0.125, 0.292], ["Ge", 0.875, 0.375, 0.292], ["Ge", 0.625, 0.625, 0.292], ["Ge", 0.875, 0.875, 0.292], ["Ge", 0.0, 0.0, 0.2503], ["Ge", 0.25, 0.25, 0.2503], ["Ge", 0.0, 0.5, 0.2503], ["Ge", 0.25, 0.75, 0.2503], ["Ge", 0.5, 0.0, 0.2503], ["Ge", 0.75, 0.25, 0.2503], ["Ge", 0.5, 0.5, 0.2503], ["Ge", 0.75, 0.75, 0.2503], ["Ge", 0.125, 0.375, 0.2086], ["Ge", 0.375, 0.125, 0.2086], ["Ge", 0.125, 0.875, 0.2086], ["Ge", 0.375, 0.625, 0.2086], ["Ge", 0.625, 0.375, 0.2086], ["Ge", 0.875, 0.125, 0.2086], ["Ge", 0.625, 0.875, 0.2086], ["Ge", 0.875, 0.625, 0.2086], ["Ge", 0.0, 0.25, 0.1669], ["Ge", 0.25, 0.0, 0.1669], ["Ge", 0.0, 0.75, 0.1669], ["Ge", 0.25, 0.5, 0.1669], ["Ge", 0.5, 0.25, 0.1669], ["Ge", 0.75, 0.0, 0.1669], ["Ge", 0.5, 0.75, 0.1669], ["Ge", 0.75, 0.5, 0.1669], ["Ge", 0.125, 0.125, 0.1252], ["Ge", 0.375, 0.375, 0.1252], ["Ge", 0.125, 0.625, 0.1252], ["Ge", 0.375, 0.875, 0.1252], ["Ge", 0.625, 0.125, 0.1252], ["Ge", 0.875, 0.375, 0.1252], ["Ge", 0.625, 0.625, 0.1252], ["Ge", 0.875, 0.875, 0.1252], ["Ge", 0.003, 0.0008, 0.0827], ["Ge", 0.2511, 0.2507, 0.0841], ["Ge", 0.9997, 0.5018, 0.0824], ["Ge", 0.2484, 0.7525, 0.0825], ["Ge", 0.5016, 0.0, 0.0823], ["Ge", 0.7488, 0.2508, 0.0808], ["Ge", 0.5, 0.4975, 0.0838], ["Ge", 0.7534, 0.7491, 0.0843], ["Ge", 0.131, 0.3792, 0.0418], ["Ge", 0.3723, 0.126, 0.0411], ["Ge", 0.1099, 0.8611, 0.0396], ["Ge", 0.3796, 0.6252, 0.0425], ["Ge", 0.6202, 0.3779, 0.0388], ["Ge", 0.8822, 0.1301, 0.039], ["Ge", 0.6327, 0.8733, 0.0423], ["Ge", 0.8787, 0.6319, 0.0403], ["Ge", 0.032, 0.241, 0.9979], ["Ge", 0.2316, 0.0069, 0.0029], ["Ge", 0.9663, 0.7554, 0.9854], ["Ge", 0.2672, 0.4928, 0.9992], ["Ge", 0.4696, 0.2708, 0.9974], ["Ge", 0.7701, 0.9857, 0.0003], ["Ge", 0.5258, 0.7291, 0.0019], ["Ge", 0.734, 0.5242, 0.0011], ["O", 0.3956, 0.0527, 0.8779], ["La", 0.2199, 0.025, 0.66], ["Ca", 0.4872, 0.749, 0.4737], ["O", 0.1271, 0.6181, 0.4357], ["Ca", 0.3196, 0.6453, 0.5708], ["Ca", 0.4975, 0.8976, 0.8332], ["O", 0.8203, 0.3026, 0.5555], ["O", 0.6612, 0.48, 0.7044], ["O", 0.8476, 0.378, 0.879], ["Ca", 0.7778, 0.8021, 0.9119], ["La", 0.6722, 0.3384, 0.9169], ["O", 0.8539, 0.7058, 0.7034], ["O", 0.9072, 0.6688, 0.9466], ["O", 0.2926, 0.7648, 0.4567], ["O", 0.9979, 0.3036, 0.8067], ["O", 0.8685, 0.9932, 0.7215], ["O", 0.5657, 0.7518, 0.7916], ["La", 0.1193, 0.7913, 0.4945], ["O", 0.0326, 0.3061, 0.9515], ["La", 0.39, 0.1822, 0.7397], ["Ca", 0.8915, 0.1125, 0.6697], ["O", 0.7364, 0.058, 0.6362], ["La", 0.783, 0.8598, 0.658], ["Ca", 0.6923, 0.0115, 0.4817], ["O", 0.6296, 0.6279, 0.9795], ["O", 0.1959, 0.9016, 0.5378], ["O", 0.5635, 0.4679, 0.8847], ["La", 0.2713, 0.19, 0.9222], ["La", 0.6998, 0.3214, 0.7469], ["O", 0.616, 0.8636, 0.7021], ["La", 0.0079, 0.8289, 0.7348], ["O", 0.3479, 0.4522, 0.5442], ["O", 0.7219, 0.5291, 0.7902], ["O", 0.5936, 0.176, 0.714], ["Ca", 0.3814, 0.4874, 0.9075], ["O", 0.0193, 0.9542, 0.6522], ["La", 0.9113, 0.525, 0.817], ["O", 0.0316, 0.9754, 0.7936], ["O", 0.5049, 0.0443, 0.7885], ["O", 0.3173, 0.8515, 0.808], ["Ca", 0.037, 0.9043, 0.5879], ["O", 0.8579, 0.9041, 0.4358], ["La", 0.9958, 0.2524, 0.5871], ["La", 0.1981, 0.4411, 0.5025], ["Ca", 0.542, 0.4639, 0.5642], ["O", 0.8898, 0.2844, 0.7078], ["O", 0.5122, 0.3222, 0.7808], ["Ca", 0.6681, 0.6684, 0.7359], ["O", 0.3242, 0.3237, 0.8765], ["O", 0.3449, 0.1307, 0.5344], ["O", 0.1278, 0.6218, 0.535], ["O", 0.3834, 0.3758, 0.4363], ["O", 0.3192, 0.8125, 0.6128], ["O", 0.7326, 0.5651, 0.5444], ["O", 0.497, 0.2118, 0.9501], ["La", 0.894, 0.4963, 0.6834], ["La", 0.9292, 0.5754, 0.5663], ["O", 0.3394, 0.6566, 0.8782], ["La", 0.5229, 0.985, 0.9294], ["O", 0.6246, 0.989, 0.5413], ["O", 0.133, 0.3052, 0.5431], ["O", 0.7945, 0.4444, 0.9621], ["O", 0.691, 0.792, 0.4711], ["Ca", 0.5483, 0.0622, 0.6609], ["Ca", 0.6779, 0.0203, 0.749], ["O", 0.0773, 0.4957, 0.7043], ["O", 0.2877, 0.9832, 0.9541], ["O", 0.9645, 0.4699, 0.4691], ["Ca", 0.5106, 0.4211, 0.6621], ["La", 0.4004, 0.9445, 0.5608], ["O", 0.093, 0.8067, 0.9593], ["La", 0.8563, 0.1776, 0.8495], ["O", 0.6642, 0.1867, 0.8725], ["Ca", 0.4473, 0.2112, 0.4864], ["O", 0.9488, 0.4654, 0.62], ["La", 0.4885, 0.2071, 0.8358], ["O", 0.6349, 0.7944, 0.617], ["Ca", 0.2305, 0.5963, 0.7212], ["Ca", 0.4442, 0.4872, 0.7548], ["O", 0.0824, 0.5183, 0.8596], ["Ca", 0.1488, 0.1053, 0.5128], ["La", 0.6817, 0.7776, 0.5526], ["O", 0.2306, 0.2355, 0.4648], ["O", 0.4565, 0.7985, 0.9623], ["La", 0.757, 0.387, 0.5011], ["O", 0.13, 0.8511, 0.8746], ["O", 0.4361, 0.6521, 0.7158], ["O", 0.0155, 0.0764, 0.5621], ["O", 0.1717, 0.2203, 0.6308], ["O", 0.4729, 0.7462, 0.539], ["O", 0.6994, 0.038, 0.9588], ["O", 0.4858, 0.9635, 0.462], ["La", 0.6251, 0.6283, 0.8426], ["O", 0.599, 0.8465, 0.8877], ["O", 0.5861, 0.3004, 0.5205], ["La", 0.4073, 0.8435, 0.7442], ["O", 0.8185, 0.6775, 0.8582], ["O", 0.3616, 0.3779, 0.9774], ["O", 0.8889, 0.7673, 0.5792], ["O", 0.5445, 0.5604, 0.4562], ["O", 0.7864, 0.1609, 0.7876], ["O", 0.79, 0.2114, 0.4629], ["La", 0.0322, 0.9791, 0.9222], ["La", 0.1897, 0.3612, 0.8235], ["O", 0.4533, 0.5645, 0.6183], ["O", 0.391, 0.0701, 0.6165], ["La", 0.9889, 0.1548, 0.756], ["O", 0.3567, 0.3748, 0.7059], ["O", 0.0113, 0.6978, 0.793], ["O", 0.5286, 0.3053, 0.6081], ["O", 0.8804, 0.9632, 0.8821], ["O", 0.1224, 0.1236, 0.8836], ["O", 0.3853, 0.0052, 0.7013], ["O", 0.2805, 0.19, 0.801], ["O", 0.2272, 0.5593, 0.9544], ["La", 0.4685, 0.7378, 0.65], ["Ca", 0.1673, 0.3286, 0.686], ["O", 0.27, 0.5242, 0.7859], ["La", 0.2084, 0.6828, 0.8257], ["La", 0.2685, 0.7646, 0.9283], ["La", 0.974, 0.4851, 0.9203], ["O", 0.1627, 0.1513, 0.7153], ["O", 0.0641, 0.9878, 0.4639], ["La", 0.2092, 0.0131, 0.8298], ["La", 0.3335, 0.2565, 0.5869], ["Ca", 0.948, 0.837, 0.8363], ["O", 0.8725, 0.8859, 0.9753], ["Ca", 0.6625, 0.1793, 0.5744], ["O", 0.1252, 0.1161, 0.9828], ["O", 0.6028, 0.1305, 0.4291], ["O", 0.2037, 0.7913, 0.7251]]}, "definitions": "The barrier for holes is the channel's valence edge less the insulator's, and that for electrons is the insulator's conduction edge less the channel's. By our own rule, the glass's valence edge passes over one filled level for every 20 anions, which in oxides usually puts it 0.2 to 0.7 eV under the highest, and with nitrogen can put it further. Its conduction edge passes over up to as many empty levels that are spread over fewer than ten atoms.", "run_times": ["r²SCAN and HSE06 on the channel's crystal in our DFT code (8 atoms): 44 s on 16 vCPUs (Intel Xeon).", "melt, quench and vibrations of the glass with PET-MAD, 6 runs (99 atoms): 762 to 4,415 s each on 4 vCPUs (AMD EPYC, Intel Xeon).", "r²SCAN relaxation of the glass in our DFT code, 6 runs (99 atoms): 246 to 858 s each on 16 vCPUs (AMD EPYC, Intel Xeon).", "levels of the glass in our DFT code, once with HSE06 and twice with dielectric-dependent PBE0, 6 runs (99 atoms): 327 to 1,084 s each on 16 vCPUs (AMD EPYC, Intel Xeon).", "melt and quench of the insulator on the channel with PET-MAD, 10 runs (219 atoms): 725 to 1,985 s each on 16 vCPUs (AMD EPYC, Intel Xeon).", "r²SCAN relaxation of the stack in our DFT code, 10 runs (219 atoms): 311 to 862 s each on 16 vCPUs (AMD EPYC, Intel Xeon)."]}